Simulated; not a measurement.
{"formula": "CoC4N2H4Cl2", "space_group": "Cmmm", "property": "surface energy and band edges", "of": {"face": "(0 1 0)", "termination": "2 H, with Cl at 0.36 Å beneath it as cut"}, "method": {"name": "r²SCAN+rVV10 on a slab, with HSE06 for the band edges that are marked so", "program": "dft", "known_error": "Magnets with a gap are untested, and on ten faces of other crystals ionisation energies were on average 0.8 eV too low in r²SCAN and 0.4 eV off in HSE06, and up to 1.7 and 1.1 too low."}, "notes": ["The slab was started in the crystal's magnetic order, and no other was tried at the face.", "Layers, chains or molecules can stay where the learned potential left them, with forces under the limit, so the outer atoms' moves are unsure.", "The moments are sizes, for each element's outermost atoms, however deep those lie. Each is within a sphere whose radius is about 0.4 of its atom's shortest bond, so a change in that bond at the face changes the value by that alone.", "The cut breaks no bond between nearest neighbours.", "The slab's atoms weren't shaken in DFT, so any distortion that orders the orbitals at the face may have been missed. In our tests with a U on six faces whose ions have a choice of orbitals, shaking lowered two surface energies, by 12 and 23%.", "The slab is bare and stoichiometric. A learned potential (PET-OMat) chose its cut and starting positions, from which r²SCAN+rVV10 relaxed it, with its middle held. A reconstruction may have been missed.", "The remaining notes are on the crystal's structure and ground state.", "Without a U, the gap in r²SCAN+rVV10 of a compound with moments on an open d shell can be several times too narrow.", "r²SCAN+rVV10 can choose the wrong magnetic order, or give one to a crystal that really has none."], "caution": "The crystal's structure or ground state is in some doubt; see the notes after the results.", "values": {"surface_energy_J_per_m2": 0.16, "cleavage_energy_meV_per_A2": 19.8, "ionisation_energy_eV": 5.6, "electron_affinity_eV": 4.07, "ionisation_energy_hse06_eV": 6.62, "electron_affinity_hse06_eV": 3.69, "gap_at_face_eV": 1.53, "tensile_surface_stress_averaged_over_directions_N_per_m": 0.0, "outer_atoms_move_out_from_slab_middle_A": {"H": -0.01}, "moment_within_spheres_of_topmost_atoms_μB": {"Co": 2.55}, "their_moment_within_spheres_in_the_crystal_μB": {"Co": 2.55}}, "structure": {"cell": {"a": 6.994, "b": 12.016, "c": 3.491}, "sites": [["Co", "2a", 0, 0, 0], ["C", "8p", 0.0989, 0.4051, 0], ["N", "4g", 0.3011, 0, 0], ["H", "8p", 0.178, 0.328, 0], ["Cl", "4j", 0, 0.1422, 0.5]], "relaxed_in": "r²SCAN+rVV10", "starting_structure": "a measured one from the Crystallography Open Database", "slab": {"atoms": 78, "thickness_A": 18.0, "surface_cell": {"a": 3.49, "b": 13.99, "gamma": 90.0}}}, "ground_state": {"method": "r²SCAN+rVV10", "program": "dft", "energy_above_hull_meV_per_atom": 182, "magnetic_order": "antiferromagnetic"}, "notes_on_the_results": {"notes": ["The remaining notes are on the crystal's structure and ground state.", "In its magnetic order, a distortion strains the crystal by up to 0.4% and shifts atoms by up to 0.02 Å, which is averaged out in the structure that is given."]}, "run_times": {"this_property": ["The learned potential PET-OMat, first guess at the structure, which DFT may not use (26 atoms): 9 s on 4 vCPUs (AMD EPYC).", "The learned potential PET-OMat, screening and relaxations of candidate slabs, 4 runs: from 9 s (at most 96 atoms) to 12 min (at most 200 atoms, 8 faces) on 16 vCPUs (AMD EPYC), summing to 20 min.", "r²SCAN+rVV10 relaxation in a fixed cell, 6 runs (spin-polarised, cell with vacuum): from 27 s (52 atoms, 10 k-points, 5 steps) to 3.5 min (104 atoms, 6 k-points, 12 steps) on 16 vCPUs (AMD EPYC), summing to 13 min.", "r²SCAN+rVV10 single point, 11 runs (spin-polarised): from 9 s (26 atoms, 48 k-points) to 2.2 min (156 atoms, 6 k-points, cell with vacuum) on 16 vCPUs (AMD EPYC), summing to 9.0 min.", "r²SCAN+rVV10 single point with band energies, 4 runs (spin-polarised): from 8 s (26 atoms, 30 k-points, bands at 1 k-point) to 2.6 min (156 atoms, 6 k-points, bands at 17 k-points, cell with vacuum) on 16 vCPUs (AMD EPYC), summing to 6.3 min.", "HSE06 single point with band energies (26 atoms, 30 k-points, bands at 3 k-points, spin-polarised): 42 s on 16 vCPUs (AMD EPYC).", "HSE06 single point, 3 runs (spin-polarised, cell with vacuum): from 1.8 min (52 atoms, 4 k-points) to 2.9 min (104 atoms, 2 k-points) on 16 vCPUs (AMD EPYC), summing to 7.4 min.", "Together these used 15 vCPU-hours.", "These runs were for 3 cuts of its faces together."]}}